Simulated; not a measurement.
{"formula": "C15H15CuNO5", "space_group": "P2_1", "property": "refractive index and optical absorption", "method": {"name": "r²SCAN+rVV10 by independent particles, moved to HSE06's gap, without excitons, local fields, phonons or spin–orbit coupling", "program": "dft", "known_error": "We have no test on magnets, and in our tests on 54 other crystals with direct gaps over 1.2 eV, it missed the refractive index measured below the gap by 3% on average."}, "notes": ["In a magnet one shift for all transitions is crude, and those within an ion's own shell, which colour many such crystals, are missing. Local fields, which are strong in a molecule or a molecular ion, would lower the index most along its bonds, and can halve the birefringence, though they hardly changed a carbonate's.", "The onsets share the error of HSE06's gap. In our tests on nine magnetic oxides of copper, HSE06's gap was always wider than the measured one, by 1.4 eV on average.", "Coordinates of k are in the reciprocal axes of the conventional cell.", "The remaining notes are on the crystal's structure and ground state.", "r²SCAN binds monovalent Cu in oxides too weakly against divalent Cu and the metal, by about 0.1 eV for each Cu atom in our test against measurement. So it makes Cu₂O unstable against CuO and Cu, though the real one is stable.", "Without a U, the gap in r²SCAN+rVV10 of a compound with moments on an open d shell can be several times too narrow.", "r²SCAN+rVV10 can choose the wrong magnetic order, or give one to a crystal that really has none."], "caution": "The crystal's structure or ground state is in some doubt; see the notes after the results.", "structure": {"cell": {"a": 5.654, "b": 9.324, "c": 12.788, "beta": 91.86}, "sites": [["N", "2a", 0.0667, 0.0024, 0.1987], ["H", "2a", 0.0278, 0.0484, 0.4516], ["H", "2a", -0.0002, 0.4533, 0.0836], ["H", "2a", 0.1069, 0.7975, 0.1385], ["H", "2a", 0.1825, 0.0845, 0.9197], ["H", "2a", 0.1425, 0.8183, 0.6209], ["H", "2a", 0.3026, 0.518, 0.4264], ["H", "2a", 0.2611, 0.8545, 0.9817], ["H", "2a", 0.3114, 0.6625, 0.265], ["H", "2a", 0.3463, 0.2246, 0.4932], ["H", "2a", 0.3285, 0.9525, 0.3065], ["H", "2a", 0.3413, 0.3624, 0.6578], ["H", "2a", 0.2588, 0.0198, 0.7399], ["H", "2a", 0.3964, 0.4969, 0.1388], ["H", "2a", 0.4325, 0.7349, 0.0327], ["H", "2a", 0.3808, 0.5961, 0.6255], ["Cu", "2a", 0.0987, 0.6259, 0.8969], ["C", "2a", 0.0131, 0.353, 0.809], ["C", "2a", 0.0145, 0.2718, 0.7073], ["C", "2a", 0.0225, 0.1121, 0.5225], ["C", "2a", 0.1625, 0.5951, 0.4096], ["C", "2a", 0.1673, 0.6758, 0.3181], ["C", "2a", 0.2019, 0.2105, 0.546], ["C", "2a", 0.1978, 0.2892, 0.638], ["C", "2a", 0.2504, 0.0356, 0.2558], ["C", "2a", 0.2514, 0.3505, 0.8692], ["C", "2a", 0.2985, 0.287, 0.1901], ["C", "2a", 0.2971, 0.8092, 0.6727], ["C", "2a", 0.3671, 0.1712, 0.2576], ["C", "2a", 0.3632, 0.9222, 0.7399], ["C", "2a", 0.442, 0.4111, 0.1931], ["C", "2a", 0.4305, 0.6858, 0.6756], ["O", "2a", 0.1008, 0.0139, 0.9622], ["O", "2a", 0.1149, 0.2839, 0.1257], ["O", "2a", 0.2854, 0.7505, 0.9894], ["O", "2a", 0.3275, 0.4662, 0.9093], ["O", "2a", 0.3545, 0.2318, 0.8782]], "relaxed_in": "r²SCAN+rVV10", "starting_structure": "a measured one from the Crystallography Open Database"}, "values": {"refractive_index_at_long_wavelengths": 1.76, "electronic_permittivity": 3.11, "refractive_index_at_589_nm": 1.81, "refractive_index_at_589_nm_by_polarisation": {"at 32° from c": 1.67, "along b": 1.87, "at 34° from a": 1.88}, "birefringence_at_long_wavelengths": 0.191, "birefringence_at_589_nm": 0.212, "abbe_number": 24, "onset_of_direct_absorption_at_1_per_μm_eV": 4.29, "onset_above_band_gap_eV": 0.9, "onset_of_direct_absorption_at_10_per_μm_eV": 4.33, "direct_absorption_at_589_nm_per_μm": 0, "efficiency_of_an_ideal_solar_cell_0.5_μm_thick_by_direct_absorption_percent": 0.1}, "ground_state": {"method": "r²SCAN+rVV10", "program": "dft", "energy_above_hull_meV_per_atom": 181, "magnetic_order": "ferromagnetic", "kind_of_order_is_decided_in_this_method": false}, "notes_on_the_results": {"notes": ["Every transition is moved up by 1.61 eV, which makes the least direct gap 3.45 eV, as in HSE06. The band gap in HSE06 is 3.39 eV, and without phonons nothing is absorbed between the two.", "The transition across r²SCAN+rVV10's least direct gap, at the zone-boundary point k = (0, 0, 0.5), is forbidden or nearly so: its Kane energy 2|p|²/m is under 0.01 eV. The first transition at that point whose mean Kane energy is 1 eV or more lies 0.98 eV higher.", "Direct absorption that is under 1 per μm, but can still matter in a thick piece, begins at the least direct gap of 3.45 eV.", "Some polarisation reaches 1 per μm at 4.28 eV, and at 4.36 eV all of them do, a spread of 0.08 eV. The first polarisation lies along b and the last at 23° from a, 90° apart.", "Up to 10 eV, the mean ε₂, smoothed by 0.1 eV, has 6 peaks, of which the lowest in energy and the most prominent are 2.3 at 4.4 eV, 3.4 at 5.3 eV, 1.9 at 6.1 eV and 6.7 at 6.9 eV.", "The remaining notes are on the crystal's structure and ground state.", "Its volume ends 7% smaller than in the measured structure from which it began. The calculation leaves out thermal and zero-point expansion.", "The magnetic order is undecided, since the lowest states are too close to rank with confidence."]}, "run_times": {"this_property": ["HSE06 single point with band energies (74 atoms, 18 k-points, bands at 6 k-points, spin-polarised): 83 s on 32 vCPUs (Intel Xeon).", "r²SCAN+rVV10 single point with independent-particle optics (74 atoms, 60 k-points, 30-point k-mesh for the optics, 300 bands, k·p interpolation between the k-points, spin-polarised): 5.2 min on 16 vCPUs (Intel Xeon).", "r²SCAN+rVV10 single point with independent-particle optics (74 atoms, 60 k-points, 1 k-point for the optics, 94 empty bands, spin-polarised): 4.5 min on 16 vCPUs (Intel Xeon).", "Together these used 3.3 vCPU-hours."]}}